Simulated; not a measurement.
{"subject": "Segregation of Ti in place of Si to the coherent interface of C54 TiSi2(001) with O-terminated α-quartz SiO2(0001)", "series": ["Guests in place of Si at the coherent interface of C54 TiSi2(001) with O-terminated α-quartz SiO2(0001), in which the guest changes", "Ti in place of Si at the interfaces of TiSi2 (C54), in which the other material or the faces that meet changes"], "method": "Plane-wave PAW r²SCAN, at a cutoff of 540 eV, with no spin–orbit coupling, zero-point energy or entropy. The periodic cell has 108 sites and one guest for every 0.59 nm² of the interface, 8.2 Å from its images. Its size is fixed, and its second interface, whose atoms are held, is 12.8 Å away across the TiSi2. The learned potential PET-MAD proposed forms at the interface from 64 starts. r²SCAN relaxed 8 of those forms, mostly the likeliest to be lowest. The perfect crystal, in a cell of 96 sites, was searched likewise. A guest beside a vacancy wasn't tried, and a large one may lie lower there. Nor was it tried on the sites of the SiO2 or inside that, where it may lie lower. Relaxations ran to 0.015 eV/Å, looser than the program's default, on 6 k-points with a Gaussian smearing of 0.25 eV. Each energy is a single point on 41 k-points, at a smearing of 0.15 eV, with a search for lower electronic states, extrapolated to no smearing. In those the program solves a few k-points and interpolates to the rest, which isn't its default, and the search's trials take a coarser mesh. The other cells' meshes are about as dense. The other methods are such single points on r²SCAN's lowest structures, scaled to their own volume of TiSi2: PBEsol (510 eV, lengths × 0.996) and RPBE (510 eV, lengths × 1.0114). Neighbours are an element's atoms up to 1.25 times as far as its nearest. A segregation energy is a form's energy less that of the guest's lowest form in the perfect crystal, so a negative one means that the interface binds it. Whether the guest would dissolve or precipitate isn't tested.", "known_errors": "In our tests on 6 cases at interfaces, twice the area moved the lowest segregation energy by 0.04 eV on average (8% of the mean size, and at most 0.11 eV), and the change in the work of separation by 0.07 eV on average (8% of the mean size, and at most 0.18 eV). Harder searches on other potentials found a form over 0.05 eV lower, in the bulk or at the interface, in none of 20 random cases, and on the faces in 4 of 20. None of those tests had a compound wire or SiO2. ", "lab_check": "Too few measurements could be compared to pass or fail our segregation energies at interfaces. Against the only one, a loosely measured enthalpy at Al's interface with Al₂O₃, r²SCAN bound the guest too weakly, by 57% of the measured size.", "clean_interface": {"method": "r²SCAN", "surface_cells_of_wire_and_partner": [1, 1], "angle_between_their_shortest_lattice_vectors_deg": 0.1, "wire_strain_percent": 0, "partner_principal_strains_percent": [-2.9, -3.4], "wire_thickness_A": 12.8, "partner_thickness_A": 11.4, "wire_atoms_in_a_full_layer": 9, "wire_atoms_added_at_the_interface": -6, "wires_outer_layers": [{"atoms": 3, "spacing_from_the_partners_first_layer_A": 0.36}, {"atoms": 9, "spacing_from_the_partners_first_layer_A": 2.23}], "pairs_across_the_interface": {"Si-O": {"shortest_A": 1.65, "within_2.12_A": {"pairs_per_nm2": 6.8, "mean_A": 1.7}}, "Si-Si": {"shortest_A": 2.88}, "Ti-O": {"shortest_A": 1.94, "within_2.71_A": {"pairs_per_nm2": 11.9, "mean_A": 2.22}}, "Ti-Si": {"shortest_A": 2.91, "within_3.25_A": {"pairs_per_nm2": 3.4, "mean_A": 3.07}}}, "work_of_separation_J_m2": 6.42, "parted_face": "The faces keep the interface's own arrangement or number of atoms, so they aren't both perfect.", "work_of_adhesion_against_a_perfect_face_J_m2": 6.09, "work_of_parting_one_layer_within_the_wire_J_m2": 3.26, "bonds_that_the_partners_bare_face_formed_A": {"O-O": [1.61, 1.61, 1.61]}, "found_by": "learned potentials' searches over translations and the number of the wire's formula units, with the lowest forms relaxed in r²SCAN. The orientation and termination were chosen, and the interface was kept sharp."}, "in_the_perfect_crystal": [{"form": "in place of Si", "r²SCAN": {"site_without_the_guest": {"neighbours": "5 Si at a mean 2.66 Å and 5 Ti at a mean 2.67 Å", "Voronoi_volume_A3": 13.9}, "guest_to_neighbours_A": {"Si": [2.6, 2.61, 2.71, 2.71, 2.74, 3.05, 3.05, 3.19, 3.19], "Ti": [2.62, 2.62, 2.77, 2.82, 2.83]}, "guest_Voronoi_volume_A3": 14.4, "largest_move_of_the_host_A": 0.1, "guest_Bader_charge_e": 1.01, "guest_Hirshfeld_moment_muB": 0.0}, "PBEsol": {"guest_Hirshfeld_moment_muB": 0.0}, "RPBE": {"guest_Hirshfeld_moment_muB": 0.0}}], "at_the_interface": [{"form": "in place of Si, 1.0 Å from the plane, towards the SiO2", "such_places_per_nm2": 1.7, "r²SCAN": {"site_without_the_guest": {"neighbours": "2 O at a mean 1.70 Å", "Voronoi_volume_A3": 12.3}, "guest_off_that_site_A": 1.02, "guest_to_neighbours_A": {"O": [1.89, 1.93, 2.17, 2.32], "Si": [2.47, 2.86]}, "guest_Voronoi_volume_A3": 12.4, "largest_move_of_the_host_A": 0.56, "guest_Bader_charge_e": 1.78, "guest_Hirshfeld_moment_muB": 0.0, "segregation_energy_eV": -2.35}, "PBEsol": {"guest_Hirshfeld_moment_muB": 0.0}, "RPBE": {"guest_Hirshfeld_moment_muB": 0.0}}, {"form": "off its site, 0.6 Å from the plane, towards the SiO2, with one Si site (the tightest) left empty 2.1 Å away", "such_places_per_nm2": 1.7, "r²SCAN": {"site_without_the_guest": {"neighbours": "2 O at a mean 1.71 Å", "Voronoi_volume_A3": 11.6}, "guest_off_that_site_A": 2.12, "guest_to_neighbours_A": {"O": [1.94, 2.02, 2.41], "Si": [2.42, 2.55, 2.73, 2.85]}, "guest_Voronoi_volume_A3": 11.7, "largest_move_of_the_host_A": 0.36, "guest_Bader_charge_e": 1.62, "guest_Hirshfeld_moment_muB": 0.0, "segregation_energy_eV": -2.28}}, {"form": "in place of Si, 1.3 Å from the plane", "such_places_per_nm2": 1.7, "r²SCAN": {"site_without_the_guest": {"neighbours": "4 Si at a mean 2.55 Å and 4 Ti at a mean 2.76 Å", "Voronoi_volume_A3": 15.9}, "guest_to_neighbours_A": {"Si": [2.42, 2.59, 2.59, 2.67, 2.72, 2.87], "Ti": [2.72, 2.79, 2.91, 3.0], "O": [3.34, 3.58, 3.87, 3.87, 3.93, 4.15]}, "guest_Voronoi_volume_A3": 15.9, "largest_move_of_the_host_A": 0.41, "guest_Bader_charge_e": 1.08, "guest_Hirshfeld_moment_muB": 0.0, "segregation_energy_eV": -1.12}}, {"form": "off its site, on the plane, with one Si site (the roomiest) left empty 1.6 Å away", "such_places_per_nm2": 1.7, "r²SCAN": {"site_without_the_guest": {"neighbours": "4 Si at a mean 2.64 Å and 4 Ti at a mean 2.71 Å", "Voronoi_volume_A3": 18.2}, "guest_off_that_site_A": 1.57, "guest_to_neighbours_A": {"O": [2.12, 2.15], "Si": [2.53, 2.65, 3.0], "Ti": [2.67, 2.87, 3.14]}, "guest_Voronoi_volume_A3": 16.4, "largest_move_of_the_host_A": 0.96, "guest_Bader_charge_e": 1.35, "guest_Hirshfeld_moment_muB": 0.68, "segregation_energy_eV": -1.05}}, {"form": "in place of Si, 1.4 Å from the plane", "such_places_per_nm2": 1.7, "r²SCAN": {"site_without_the_guest": {"neighbours": "4 Si at a mean 2.55 Å, 4 Ti at a mean 2.72 Å and 4 O at a mean 3.54 Å", "Voronoi_volume_A3": 15.7}, "guest_off_that_site_A": 0.41, "guest_to_neighbours_A": {"O": [2.42], "Si": [2.6, 2.64, 2.7, 2.73, 2.75, 3.16], "Ti": [2.76, 2.82, 2.92, 2.95]}, "guest_Voronoi_volume_A3": 15.8, "largest_move_of_the_host_A": 0.58, "guest_Bader_charge_e": 1.08, "guest_Hirshfeld_moment_muB": 0.74, "segregation_energy_eV": -0.84}}, {"form": "in place of Si, 1.4 Å from the plane", "such_places_per_nm2": 1.7, "r²SCAN": {"site_without_the_guest": {"neighbours": "4 Si at a mean 2.52 Å and 4 Ti at a mean 2.73 Å", "Voronoi_volume_A3": 15.5}, "guest_off_that_site_A": 0.34, "guest_to_neighbours_A": {"Si": [2.37, 2.49, 2.54, 2.7, 2.74, 2.79], "Ti": [2.66, 2.76, 2.86, 3.18]}, "guest_Voronoi_volume_A3": 15.3, "largest_move_of_the_host_A": 0.52, "guest_Bader_charge_e": 1.06, "guest_Hirshfeld_moment_muB": 0.0, "segregation_energy_eV": -0.71}}], "lowest_form": {"segregation_energy_eV": {"r²SCAN": -2.35, "PBEsol": -2.46, "RPBE": -2.11}, "agreement": "The methods agree on the sign. In r²SCAN, PBEsol and RPBE the interface binds the guest. They span 0.35 eV, or 14% of the largest."}, "cohesion": {"method": "The cell is parted between its two materials by 13 Å of vacuum, with a dipole correction, and relaxed. The change in the work of separation is the guest's energy on the faces less that in its lowest form at the interface (Rice and Wang's measure), so a positive one strengthens it and a negative one embrittles it. This is ideal brittle parting, with no plasticity, and it matters only as far as the guest gathers there. r²SCAN relaxed 4 of the potential's forms on the faces. The two materials stay joined at the cell's second interface.", "lab_check": "This sort missed its lab check, of the sign of a guest's effect on adhesion. With the guest in the lowest form that counted on either face, r²SCAN (in some cases r²SCAN+rVV10) had the right sign in 12 of 13 cases where it lowers a measured adhesion, and in 6 of 11 where it raises one (3 of 11 before we found values on oxides' faces unsound, and stopped counting them). With the guest kept on the wire's face those were 9 of 13 and 9 of 11. Most of the measurements are loose, and a bare face can be far more reactive than a real one.", "doubts": ["The bare oxygen-rich face is far more reactive than a real one, and the lowest way of pairing its oxygens wasn't searched for.", "Some of these results are doubtful; see the notes after them."], "with_the_guest_on_the_face_of_the_wire": {"form": "in place of Si, 1.6 Å beneath the outermost plane of the face of TiSi2, though open to the vacuum", "r²SCAN": {"site_without_the_guest": {"neighbours": "5 Si at a mean 2.65 Å and 4 Ti at a mean 2.71 Å", "Voronoi_volume_A3": 17.4}, "guest_off_that_site_A": 0.43, "guest_to_neighbours_A": {"Si": [2.54, 2.62, 2.62, 2.63, 2.76], "Ti": [2.83, 2.87, 2.96, 2.99]}, "largest_move_of_the_host_A": 0.61, "guest_Bader_charge_e": 1.12, "guest_Hirshfeld_moment_muB": 0.34, "change_in_work_function_eV": 0.12, "segregation_energy_eV": -1.26}, "PBEsol": {"guest_Hirshfeld_moment_muB": 0.0}, "RPBE": {"guest_Hirshfeld_moment_muB": 0.0}, "change_in_work_of_separation_eV_per_guest": {"r²SCAN": 1.09, "PBEsol": 1.19, "RPBE": 0.91}, "at_this_coverage": {"r²SCAN": {"J_m2": 0.3, "percent_of_the_clean_work": 4.6}}, "agreement": "The methods agree on the sign. In r²SCAN, PBEsol and RPBE it raises the work of this parting, which may not be the easiest. They span 0.28 eV, or 24% of the largest."}, "with_the_guest_on_the_face_of_the_other_material": "No value is given. That parting may be the easier one.", "notes_on_the_results": {"doubts": ["In r²SCAN, on the faces, the cell without the guest is magnetic, which may be an artefact.", "The clean TiSi2 parts more easily within itself, so this isn't where the joint would break, and its own atoms may also gain by staying on the other face.", "So its faces are metastable, and the value of a guest that disturbs them is unsure by up to about 1.6 eV."]}}, "structure": {"about": "The lowest form at the interface, relaxed in r²SCAN, in Å, from the guest outwards. The interface is normal to z.", "cell": [[7.115, 4.132, 0.0], [-7.158, 4.132, 0.0], [-1.769, 0.437, 24.259]], "atoms": "Ti 0.00 0.00 0.00; O 1.63 -0.15 0.94; O -0.30 1.90 -0.05; O -2.11 0.05 0.51; O -0.66 -1.47 1.66; Si -0.28 -0.84 -2.30; Si -2.21 -1.43 1.11; Ti -0.33 1.93 -2.26; Si 1.95 0.52 -2.34; Si 2.39 -1.52 1.24; Si 0.00 2.84 1.29; Ti -2.56 1.86 -0.43; O -0.82 2.14 2.51; O -2.41 -2.51 -0.12; O 2.59 -2.33 -0.15; Si 0.16 -1.96 3.01; O 1.54 2.85 1.72; Si -2.67 0.54 -2.47; O 1.63 -2.32 2.44; Ti 2.19 -2.19 -2.17; Ti -2.69 -2.20 -2.29; O 0.15 -0.78 4.10; Si -0.29 -3.47 -2.37; O 1.99 0.95 3.59; O -3.17 -1.84 2.33; Si -2.32 2.28 3.08; Si 2.45 2.35 2.97; O 3.95 -1.42 1.76; O -2.82 0.88 3.67; Si 0.92 1.28 -4.45; Ti -1.45 -0.12 -4.52; Si 0.89 -1.50 -4.45; Si 1.04 0.38 4.79; O -0.51 -3.25 3.66; Si 4.40 -0.78 -2.42; Si -1.50 2.64 -4.48; Si -1.44 -2.83 -4.48; Si 5.52 0.13 -0.49; Ti 3.25 -0.10 -4.52; Si -4.91 -0.93 -2.44; O 0.03 1.49 5.39; Si -3.86 1.28 -4.47; Si -3.87 -1.51 -4.53; Si -3.80 0.37 4.87; O 1.94 -0.16 6.01; O -4.73 -0.75 4.20; O 4.71 -0.75 4.24; O -2.38 -2.60 5.46; O 6.59 0.15 0.85; Ti 0.91 -0.10 -6.62; O -2.88 -0.16 6.08; Si -1.44 1.31 -6.62; Si -1.49 -1.49 -6.64; Si 0.03 2.53 6.65; Si 0.86 2.64 -6.62; O -0.53 3.92 6.06; Si -2.33 -1.55 6.69; Si 0.96 -2.83 -6.61; Si 2.44 -1.54 6.66; O -0.82 -1.40 7.21; O -4.77 1.52 5.44; Si 5.68 0.37 4.89; Si 3.26 -1.51 -6.63; Si 3.32 1.29 -6.65; Ti -3.85 -0.09 -6.63; Ti -6.24 -0.11 -4.46; O 1.53 2.71 7.20; O -0.86 2.02 7.88; O 1.54 -2.02 7.91; O 3.94 -1.42 7.20; Si 0.04 -1.92 8.48; Ti 5.66 -0.10 -6.62; Si -0.30 0.60 -8.77; O -3.21 -2.05 7.94; Ti -0.25 -2.14 -8.75; Si 2.16 -0.76 -8.75; Si -2.35 2.18 8.47; Si 2.39 2.21 8.48; Si -2.60 -0.76 -8.76; Ti 2.10 2.00 -8.75; Ti -2.65 1.99 -8.75; Si -0.24 3.38 -8.75; O 1.94 0.84 9.17; O -2.83 0.82 9.17; O -0.07 -0.78 9.67; O -0.42 -3.29 9.17; Si 4.46 0.60 -8.78; Si -5.07 0.60 -8.77; O 4.70 -0.80 9.65; O -4.84 -0.78 9.65; Si -0.26 -0.73 -10.89; Ti 1.58 0.32 10.95; Si 2.11 0.57 -10.87; Ti -0.27 2.00 -10.95; Si -2.64 0.58 -10.87; Si -0.87 -0.87 11.17; Ti 2.13 -2.13 -10.95; Ti -3.17 0.32 10.95; Si -0.24 -3.56 -10.87; Ti -2.63 -2.13 -10.95; Si -0.62 1.75 11.36; Ti -0.77 -3.81 10.94; Si 1.79 -2.39 11.36; Si 4.50 -0.74 -10.90; Si 3.90 -0.86 11.16; Si -2.97 -2.39 11.35; Si -5.02 -0.74 -10.90; Si -5.62 -0.86 11.17"}, "run_times": ["relaxations with the learned potential PET-MAD, which propose the guest's sites, 3 runs (96 to 108 atoms): 223 to 265 s each on 16 vCPUs (AMD EPYC).", "r²SCAN relaxation, 25 runs (96 to 108 atoms): 93 to 2,070 s each on 8 vCPUs (AMD EPYC, Intel Xeon).", "r²SCAN single point, with a search for lower electronic states, in the DFT code, 7 runs (96 to 108 atoms): 337 to 1,137 s each on 8 vCPUs (AMD EPYC, Intel Xeon).", "PBEsol stresses of the perfect crystal, for its lattice, in the DFT code (6 atoms): 76 s on 16 vCPUs (AMD EPYC).", "PBEsol single point, with a search for lower electronic states, in the DFT code, 4 runs (96 to 108 atoms): 206 to 313 s each on 8 vCPUs (AMD EPYC, Intel Xeon).", "RPBE stresses of the perfect crystal, for its lattice, in the DFT code (6 atoms): 59 s on 16 vCPUs (AMD EPYC).", "RPBE single point, with a search for lower electronic states, in the DFT code, 4 runs (96 to 108 atoms): 172 to 638 s each on 8 vCPUs (AMD EPYC, Intel Xeon).", "r²SCAN single point, with a search for lower electronic states, in the DFT code, in which at least one calculation stopped for want of memory, 2 runs (108 atoms): 752 to 1,023 s each on 8 vCPUs (Intel Xeon).", "r²SCAN single point, with a search for lower electronic states, in the DFT code, 3 runs (108 atoms): 26 to 41 s each on one H200.", "r²SCAN single point, with a search for lower electronic states, in the DFT code, 4 runs (108 atoms): 30 to 55 s each on one H100.", "PBEsol single point, with a search for lower electronic states, in the DFT code, 2 runs (108 atoms): 23 to 24 s each on one H100.", "PBEsol single point, with a search for lower electronic states, in the DFT code (108 atoms): 22 s on one H200.", "RPBE single point, with a search for lower electronic states, in the DFT code, 2 runs (108 atoms): 25 to 28 s each on one H100.", "RPBE single point, with a search for lower electronic states, in the DFT code (108 atoms): 28 s on one H200."]}